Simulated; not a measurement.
{"formula": "Y2Fe2C3", "space_group": "C2/m", "property": "relaxed structure and formation energy", "method": {"name": "r²SCAN", "program": "dft", "known_error": "On magnetic metals in our tests, it missed measured formation enthalpies by 0.08 eV per atom and volumes by 2% on average. Its competing phases and elements may have used any of our builds. Put on one zero, their energies agreed within 0.13 meV per atom in nine of ten, but about one magnetic run in fifty ended in another state."}, "notes": ["A learned potential took the relaxation's first steps, and DFT finished it. No distortion of lower symmetry was looked for, except any that an order of spins or orbitals brings, so the crystal may be unstable against one.", "The hull is built from a list of measured and predicted phases of these elements, in the same method. Most of those were relaxed by a learned potential and then loosely by DFT, which in a few left the potential's cell as it was.", "In our tests the cohesive energies of 22 transition metals missed by 0.4 eV per atom on average, and a compound carries its elements' errors in proportion.", "The states at the Fermi level are averaged over about 0.1 eV.", "A label such as C1 counts that element's sites, in the structure's order.", "The formation energy is relative to hcp Y (ferromagnetic in r²SCAN, unlike the real metal; the moments lower that metal by about 40 meV per Y atom), ferromagnetic bcc Fe and graphite.", "Our list of phases has no other structure of this formula, so none was compared.", "r²SCAN puts the magnetic metals Cr, Fe and Co too low in energy beside many of their compounds, so one that has been made can seem unstable, most of all where that element is among its competing phases. In our tests, the formation energies of CoSb, Co₂P, Zr₂Co, HfCo₂, FeGe, FeSi and Cr₃Si lay about 0.1 to 0.2 eV per atom above measured ones, but those of Pt's alloys with Cr or Fe (CrPt₃, FePt, FePt₃ and Fe₃Pt) lay about as far below."], "caution": "Some of these results are doubtful; see the notes after them.", "structure": {"cell": {"a": 10.06, "b": 3.4, "c": 6.106, "beta": 123.85}, "sites": [["Y", "4i", 0.4301, 0, 0.6682], ["Fe", "4i", 0.2017, 0, 0.0842], ["C", "2a", 0, 0, 0], ["C", "4i", 0.1947, 0, 0.7525]], "relaxed_in": "r²SCAN", "before_relaxation": {"source": "a calculated one from the Open Quantum Materials Database", "space_group": "C2/m", "cell": {"a": 10.037, "b": 3.406, "c": 6.129, "beta": 124}, "sites": [["Y", "4i", 0.4304, 0, 0.6689], ["Fe", "4i", 0.2027, 0, 0.0859], ["C", "2a", 0, 0, 0], ["C", "4i", 0.1948, 0, 0.7535]]}}, "values": {"formation_energy_eV_per_atom": -0.214, "energy_above_hull_meV_per_atom": 117, "cohesive_energy_eV_per_atom": 5.99, "band_gap_eV": 0.0, "states_at_fermi_level_per_eV_per_atom": 0.45, "unenhanced_sommerfeld_coefficient_mJ_per_K2_per_mol_of_atoms": 1.05, "density_g_per_cm3": 6.23, "volume_Å3_per_atom": 12.39, "magnetic_order": "antiferromagnetic", "kind_of_order_is_decided_in_this_method": true, "net_moment_μB_per_formula_unit": 0.0, "dimensions_of_bonding": 3, "is_polar": false, "nearest_neighbours_Å": {"Fe–C": 1.79, "Y–C": 2.43}, "neighbours": {"Y": "7 C at 2.43 to 2.95 Å, 6 Fe at 2.98 to 3.13 Å and 6 Y at 3.07 to 3.47 Å [1 more C at 3.45 Å]", "Fe": "4 C (1 at 1.79, 2 at 1.95 and 1 at 1.99 Å), 2 Fe at 2.45 Å and 6 Y at 2.98 to 3.13 Å [FeC₄ tetrahedron, uneven bonds, angles 103 to 121°]", "C1": "2 Fe at 1.79 Å (180° apart) and 4 Y at 2.43 Å", "C2": "3 Fe (2 at 1.95 and 1 at 1.99 Å) and 5 Y (1 at 2.69, 2 at 2.73 and 2 at 2.95 Å)"}, "lowest_mixture_of_other_formulas": [{"formula": "Y3C4", "space_group": "P4/mnc", "share_of_atoms": 0.4, "formation_energy_eV_per_atom": -0.475, "structure_is_from": "the Materials Project"}, {"formula": "Y4C7", "space_group": "P2_1/c", "share_of_atoms": 0.314, "formation_energy_eV_per_atom": -0.451, "structure_is_from": "the Materials Project"}, {"formula": "Fe", "share_of_atoms": 0.286}], "energy_above_that_mixture_meV_per_atom": 117}, "notes_on_the_results": {"notes": ["Through its 7 C, Y shares faces with 3 Y, edges with 5 Y and 6 Fe, and corners with 6 Y and 7 Fe. Through its 4 C, Fe shares edges with 6 Y and 2 Fe, and corners with 7 Y and 3 Fe (Fe–C–Fe 121 to 180°).", "The relaxed crystal is itself among the listed phases, one from Alexandria.", "DFT often gives a metal weak moments that the real one lacks, so this one's may not be real."]}, "run_times": {"relaxation_and_ground_state": ["The learned potential PET-OMat, first guess at the structure, which DFT may not use (7 atoms): 15 s on 4 vCPUs (AMD EPYC).", "r²SCAN single point, 7 runs (7 atoms): from 13 s to 18 s (both of those: 108 k-points, spin-polarised) on 4 vCPUs (Intel Xeon), summing to 99 s.", "r²SCAN single point, 25 runs: from 6 s (7 atoms, 450 k-points, spin-polarised, light settings) to 73 s (28 atoms, 320 k-points, spin-polarised) on 16 vCPUs, summing to 10 min.", "r²SCAN relaxation, 8 runs: from 11 s (7 atoms, 450 k-points, 6 steps) to 73 s (28 atoms, 108 k-points, spin-polarised, 6 steps) on 16 vCPUs (Intel Xeon), summing to 5.2 min.", "r²SCAN single point with band energies (28 atoms, 320 k-points, bands at 218 k-points, spin-polarised): 2.5 min on 16 vCPUs (Intel Xeon).", "Together these used 4.9 vCPU-hours."]}}